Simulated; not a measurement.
{"formula": "MgMnRu2C", "space_group": "P4/mmm", "property": "electric field gradients and quadrupole couplings", "method": {"name": "r²SCAN", "program": "dft", "known_error": "In our tests on 74 crystals, none a known magnet or with a U, 83 quadrupole couplings lay typically 10% from the measured ones, but small ones can be far off, and in four salts with nearly degenerate d orbitals Fe's Mössbauer splittings were mostly 1.6 to 3 times too large."}, "notes": ["The gradients are for atoms at rest. Vzz is the tensor's principal value of largest size. A coupling is the size of eQVzz/h, for the isotope's tabulated quadrupole moment Q (Stone, IAEA, INDC(NDS)-0833, 2021).", "The remaining notes are on the crystal's structure and ground state.", "r²SCAN can give a metal moments that are too large, or that the real one lacks, and can choose the wrong order."], "caution": "Some of these results are doubtful; see the notes after them.", "values": {"sites": {"Mg": {"Vzz_1e21_V_per_m2": -0.73, "asymmetry": 0.01, "isotope": "25Mg", "quadrupole_coupling_size_MHz": 3.53, "highest_NQR_line_MHz": 1.06}, "Mn": {"Vzz_1e21_V_per_m2": -10.1, "asymmetry": 0.33, "Vzz_axis": "along c (towards a neighbouring C)", "isotope": "55Mn", "quadrupole_coupling_size_MHz": 80.9, "highest_NQR_line_MHz": 23.8}, "Ru": {"Vzz_1e21_V_per_m2": 9.73, "asymmetry": 0.82, "isotope": "101Ru", "quadrupole_coupling_size_MHz": 108, "highest_NQR_line_MHz": 29.5}, "C": {"Vzz_1e21_V_per_m2": 0.22, "asymmetry": 0.85}}}, "structure": {"cell": {"a": 4.071, "c": 3.914}, "sites": [["Mg", "1a", 0, 0, 0], ["Mn", "1c", 0.5, 0.5, 0], ["Ru", "2e", 0, 0.5, 0.5], ["C", "1d", 0.5, 0.5, 0.5]], "relaxed_in": "r²SCAN", "starting_structure": "a calculated one from the Alexandria database"}, "ground_state": {"method": "r²SCAN", "program": "dft", "energy_above_hull_meV_per_atom": 42, "magnetic_order": "antiferromagnetic"}, "notes_on_the_results": {"notes": ["By Löwdin's projections, Mn's d orbitals hold 5.62 electrons, and dxy + dx²−y² − (dxz + dyz)/2 − dz² is −0.08, with z along the axis of Vzz. These counts move charge from anions to cations, so they compare only between sites with like neighbours, and to about 0.03 electron. A positive imbalance makes Vzz more positive, but uneven p orbitals, which aren't counted, often outweigh it.", "At Mg, Ru and C, a coarser mesh of k-points may change the gradient by up to a quarter, or by 0.04 × 10²¹ V/m² where it is small.", "The gradients are those of the magnetic state, whose order, uneven filling of the orbitals or slight distortion can give a site a gradient or an asymmetry that the structure's symmetry forbids. Where it makes a site's atoms differ, the largest is given. Vzz runs from −8.92 to +9.73 at Ru. An NQR line leaves out the hyperfine field of that order, which would split it.", "Where the asymmetry is near 1, Vzz's sign and axis say little.", "The remaining notes are on the crystal's structure and ground state.", "In its magnetic order, a distortion strains the crystal by up to 0.3%, which is averaged out in the structure that is given."]}, "run_times": {"this_property": ["r²SCAN single point with electric field gradients, 2 runs (10 atoms, spin-polarised): 39 s (1,452 k-points) and 55 s (2,940 k-points) on 16 vCPUs (AMD EPYC).", "r²SCAN single point (10 atoms, 700 k-points, spin-polarised): 30 s on 16 vCPUs (AMD EPYC).", "Together these used 33 vCPU-minutes."]}}